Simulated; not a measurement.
{"formula": "BiInSe3", "space_group": "R3m", "property": "piezoelectric response", "method": {"name": "r²SCAN+rVV10, from the Berry phases and stresses of strained cells, the Born charges and the vibrations at Γ, at 0 K, with the response to a field in r²SCAN", "program": "dft", "known_error": "In our tests of r²SCAN on three crystals like wurtzite, d₃₃ was 2 to 20% from the measured one, and a soft crystal's coefficients, or those whose electrons' and atoms' parts largely cancel, can be much further off."}, "notes": ["The coefficients are the independent ones of one domain, in Voigt's notation, with x along a and y in the plane of a and b. e is for a held strain, and d for a free crystal.", "The remaining notes are on the crystal's structure and ground state.", "The ground state's two gaps alone don't show whether spin–orbit coupling has inverted the bands.", "Without spin–orbit coupling, the gap in r²SCAN+rVV10 of a compound of Pb, Bi or Po can be far wider than the real one, as it is in PbTe and Bi₂Te₃.", "With spin–orbit coupling a gap in r²SCAN+rVV10 is usually too narrow, unless the bands are inverted, so it needn't be nearer the real one than the gap without."], "caution": "Some of these results are doubtful; see the notes after them.", "values": {"largest_longitudinal_e_C_per_m2": 2.29, "largest_longitudinal_d_pC_per_N": 76.3, "largest_shear_d_pC_per_N": 147, "size_of_hydrostatic_d_pC_per_N": 10.4, "largest_longitudinal_g_mV_m_per_N": 133, "largest_thickness_coupling_k2_percent": 17.2, "largest_shear_thickness_coupling_k2_percent": 33.3, "largest_clamped_film_e31f_C_per_m2": 3.09, "largest_harvesting_figure_GPa": 17.3, "e_C_per_m2": {"e15": -0.95, "e22": -1.91, "e31": -0.35, "e33": -0.31}, "d_pC_per_N": {"d15": -103, "d22": -52.9, "d31": -1.9, "d33": -6.6}, "elastic_constants_GPa": {"C11": 78.6, "C12": 40.3, "C13": 18.6, "C33": 36.2, "C44": 10.4, "C14": 1.1}}, "structure": {"cell": {"a": 4.046, "c": 28.747}, "sites": [["Bi", "3a", 0, 0, 0], ["In", "3a", 0, 0, 0.2021], ["Se", "3a", 0, 0, 0.3886], ["Se", "3a", 0, 0, 0.5968], ["Se", "3a", 0, 0, 0.8233]], "relaxed_in": "r²SCAN+rVV10", "starting_structure": "a calculated one from the Materials Project"}, "ground_state": {"method": "r²SCAN+rVV10", "program": "dft", "energy_above_hull_meV_per_atom": 4, "magnetic_order": "none"}, "notes_on_the_results": {"notes": ["The longitudinal e is largest in size along (x, y, z) = (0.00, 0.95, 0.31), at −2.29 C/m². Of that, −0.48 comes from the electrons with the atoms held, and −1.81 from the atoms' shifts, to which the vibration at 76 cm⁻¹ (74% Se and 23% Bi, by kinetic energy) gives −1.77.", "A plate's most nearly longitudinal thickness vibration has a coupling k² of up to 17.2%, with the plate's normal along (x, y, z) = (0.00, 0.75, 0.66). Along it, the static permittivity with the cell held is 34.6, and the stiffness against stretching is 50 GPa. A shear thickness vibration's k² is up to 33.3%, with the normal along a.", "In a film that its substrate holds in the plane, the transverse coefficient e₃₁,f, which is the charge on its faces for a stretch in the plane, is up to 3.09 C/m² in size, with the film's normal along (x, y, z) = (0.00, 0.99, 0.12). The harvesting figure e₃₁,f²/ε is up to 17.3 GPa, with the normal along (x, y, z) = (0.00, 0.94, 0.35), where the film's relative permittivity is 57.7.", "In size, the largest longitudinal d is 76.3 pC/N, along (x, y, z) = (0.00, 0.92, 0.40). The largest voltage coefficient g of a plate with electrodes on its faces, which is d over the free crystal's permittivity, both along its normal, is 133 mV m/N, along (x, y, z) = (0.00, 0.71, 0.70). The largest shear coefficient of any cut is 147 pC/N in size, with the field along a, and the shear in a plane that contains the field. The hydrostatic coefficient, which is the polarisation that an equal pressure on all sides gives, is 10.4 pC/N in size. For a field along the polar axis, in whichever sense gives the larger result, the least of the three principal strain coefficients is 1.9 pC/N, so the crystal swells in every direction.", "Spin–orbit coupling may invert the bands, and these values, which leave it out, could then be far off."]}, "run_times": {"this_property": ["r²SCAN+rVV10 finite-difference Γ-point phonons with their ground state (5 atoms, 200 k-points): 66 s on 16 vCPUs (AMD EPYC).", "r²SCAN DFPT permittivity and Born charges with their ground state (5 atoms, 200 k-points, 480-point k-mesh for the field's response in a reduced basis): 4.2 min on 16 vCPUs (Intel Xeon).", "r²SCAN+rVV10 single point with Berry-phase polarisation, 5 runs (5 atoms, 8×8×8 k-mesh): 32 to 69 s each on 4 vCPUs (AMD EPYC), summing to 4.8 min.", "Together these used 1.7 vCPU-hours."]}}